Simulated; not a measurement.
{"formula": "Ca2YbRuO6", "space_group": "P2_1/c", "property": "Bader charges", "method": {"name": "r²SCAN, with Bader's analysis of the density", "program": "our DFT code", "known_error": "In our tests on over 100 crystals, our DFT code's and VASP's mean charges of an element differed by 0.01 e in the median, and by about 0.3 e at most, in perchlorates, where our DFT code's match a calculation with all the electrons."}, "notes": ["A Bader charge is not an oxidation state: in a salt it's usually smaller, and in an alloy it also counts how the atoms share the space.", "Our own script averages the atoms' charges, and gives any maximum of the density on a bond between two like atoms of a non-metal or metalloid to those atoms.", "The values leave out spin–orbit coupling.", "The remaining notes are on the crystal's structure and ground state.", "r²SCAN binds trivalent Yb too weakly, by about 0.6 eV for each Yb atom beyond its usual error, and divalent YbCl₂ by 0.4, in our tests against measurement. It also puts Yb's filled 4f levels too high, which narrows the gap of a compound of divalent Yb or closes it.", "Beside the open 4f shell of trivalent Ce, Eu or Yb, the gap in r²SCAN usually opens at the 4f levels, and was 4 to 8 times too narrow in our tests on five oxides.", "With spin–orbit coupling a gap in r²SCAN is usually too narrow, so it needn't be nearer the real one than the gap without.", "The magnetic orders were compared without spin–orbit coupling, which is strong on Ru, and can change which is lowest.", "r²SCAN can choose the wrong magnetic order, or give one to a crystal that really has none."], "values": {"mean_charges_e": {"Ca": 1.6, "Yb": 2.11, "Ru": 2.15, "O": -1.24}, "mean_basin_volumes_Å3": {"Ca": 11.7, "Yb": 11.8, "Ru": 9.7, "O": 13.3}}, "structure": {"cell": {"a": 5.507, "b": 5.728, "c": 9.623, "beta": 124.75}, "sites": [["Ca", "4e", 0.264, 0.0568, 0.7486], ["Yb", "2a", 0, 0, 0], ["Ru", "2d", 0.5, 0, 0.5], ["O", "4e", 0.1602, 0.0397, 0.2658], ["O", "4e", 0.2653, 0.6872, 0.052], ["O", "4e", 0.3762, 0.2165, 0.0582]], "relaxed_in": "r²SCAN", "starting_structure": "a calculated one from the Open Quantum Materials Database"}, "ground_state": {"method": "r²SCAN", "program": "our DFT code", "energy_above_hull_meV_per_atom": 0, "magnetic_order": "antiferromagnetic"}, "run_times": {"this_property": ["Our DFT code, r²SCAN single point with Bader charges (20 atoms, 150 k-points, spin-polarised): 4.2 min on 16 vCPUs (AMD EPYC)."]}}